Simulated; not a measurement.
{"formula": "Ba2RhAu", "space_group": "Amm2", "property": "Bader charges", "method": {"name": "r²SCAN, with Bader's analysis of the density", "program": "our DFT code", "known_error": "In our tests on over 100 crystals, our DFT code's and VASP's mean charges of an element differed by 0.01 e in the median, and by about 0.3 e at most, in perchlorates, where our DFT code's match a calculation with all the electrons."}, "notes": ["A Bader charge is not an oxidation state: in a salt it's usually smaller, and in an alloy it also counts how the atoms share the space.", "Our own script averages the atoms' charges, and gives any maximum of the density on a bond between two like atoms of a non-metal or metalloid to those atoms.", "Electrons between the atoms, as in an electride, count as an atom's unless the density has a maximum there.", "The values leave out spin–orbit coupling."], "structure": {"cell": {"a": 4.648, "b": 4.543, "c": 11.693}, "sites": [["Ba", "2a", 0, 0, 0], ["Ba", "2b", 0.5, 0, 0.2806], ["Rh", "2a", 0, 0, 0.7049], ["Au", "2b", 0.5, 0, 0.5766]], "relaxed_in": "r²SCAN", "starting_structure": "a calculated one, made by putting other elements into a structure from the Materials Project or the Crystallography Open Database and relaxing it with the learned potential PET-OMat"}, "values": {"mean_charges_e": {"Ba": 1.15, "Rh": -1.17, "Au": -1.12}, "mean_basin_volumes_Å3": {"Ba": 29.3, "Rh": 32.1, "Au": 32.8}}, "ground_state": {"method": "r²SCAN", "program": "our DFT code", "energy_above_hull_meV_per_atom": 40, "magnetic_order": "none"}, "run_times": {"this_property": ["Our DFT code, r²SCAN single point with Bader charges (4 atoms, 1,600 k-points): 36 s on 4 vCPUs (AMD EPYC)."]}}